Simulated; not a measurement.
{"formula": "Mg2Al2S5", "space_group": "P-3m1", "property": "point defect", "of": {"defect": "Al vacancy"}, "method": {"name": "HSE06 supercell at one k-point, with the atoms held where r²SCAN+rVV10 left them after a search in PBEsol, and corrected for its size", "program": "VASP 6.6.1, with our DFT code for the band gap and the permittivities, and pydefect 0.10.1 for the correction"}, "notes": ["Charges from +1 to −3 were calculated, in a supercell of 63 atoms whose images lie 9.7 Å apart. There, at one mean-value k-point, away from Γ, VASP relaxed 31 defect structures with PBEsol, and then, with r²SCAN+rVV10, the best at each charge that the defect held. A relaxation stops, often at its first step in the second functional, once it is predicted to gain under 4 meV more in the first or 8 meV in the second, and that gain is counted. One that runs out of steps may have up to 50 meV left. The size correction (after Kumagai and Oba) uses a static permittivity of 6.6 to 9.6 by axis.", "At a charge of −1 or above, the vacancy's holes can bond the anions around it in many ways. So further starting structures brought those anions together, or moved one towards the empty site. The most promising new structures, if any, were also relaxed in r²SCAN+rVV10, and count where it finds them clearly lower. A still lower one isn't ruled out.", "Only the nearest neighbours are listed, so longer bonds may be left out.", "The remaining notes are on the crystal's structure and ground state.", "The gap in r²SCAN+rVV10 is typically 20 to 30% too narrow, by our tests."], "caution": "Some of these results are doubtful; see the notes after them.", "structure": {"cell": {"a": 3.683, "c": 15.205}, "sites": [["Mg", "2d", "1/3", "2/3", 0.0992], ["Al", "2d", "1/3", "2/3", 0.6692], ["S", "1a", 0, 0, 0], ["S", "2d", "1/3", "2/3", 0.3934], ["S", "2d", "1/3", "2/3", 0.811]], "relaxed_in": "r²SCAN+rVV10", "starting_structure": "a calculated one, made by putting other elements into a structure from the Materials Project or the Crystallography Open Database and relaxing it with the learned potential PET-OMat"}, "values": {"host_band_gap_eV": 2.94, "stable_charges": [1, -1, -3], "further_charges_may_be_stable": true, "transition_levels": [{"charges": "+1/-1", "above_valence_band_eV": 0.86, "below_conduction_band_eV": 2.07}, {"charges": "-1/-3", "above_valence_band_eV": 1.52, "below_conduction_band_eV": 1.42}]}, "ground_state": {"method": "r²SCAN+rVV10", "program": "our DFT code", "energy_above_hull_meV_per_atom": 29, "magnetic_order": "none"}, "notes_on_the_results": {"notes": ["VASP then ran HSE06 on five of the defect's structures and on the perfect cell, with the atoms held. Those are the states that were stable in r²SCAN or might become so, and the hybrid hasn't tested any other charge. The valence-band top is the perfect cell's highest level, moved by r²SCAN's step from its k-point to the true top, and the gap of 2.9 eV is HSE06's by our DFT code.", "As the Fermi level rises through the gap, the defect's charge goes from +1 to −1, then −3. (+1/−1) lies 0.86 eV above the valence-band top and 2.07 eV below the conduction-band bottom. It takes more than one electron at once, but there the charge 0 lies 0.07 eV higher, so near that a negative U isn't shown. (−1/−3) lies 1.52 eV above the valence-band top and 1.42 eV below the conduction-band bottom. It takes more than one electron at once (negative U), and there the charge −2 lies 0.24 eV higher.", "Counting from the valence-band top, the study from r²SCAN+rVV10's energies, in the same gap, has (+1/0) at 0.80 eV; (0/−1) at 0.85 eV; (−1/−3) at 1.45 eV.", "At a charge of −3, its 4 nearest S (at first 2.16 to 2.33 Å away) move by up to 0.2 Å outwards and 0.1 Å inwards. At a charge of −1, one S atom nearby moves 1.0 Å towards the site, and then has 1 S at 2.11 Å and 2 Al at 2.38 Å, while one other S atom moves 0.6 Å towards the site. At a charge of +1, one S atom nearby moves 2.0 Å, and then has 2 S at 2.13 to 2.16 Å.", "HSE06 often makes so wide a gap too narrow, by a few tenths of an eV or, in the widest, by over 2 eV, so levels may lie further from one edge or both than is given, and one just inside the true gap may be missed."], "on_the_method": {"known_error": "This sort of defect wasn't checked systematically, but donors' levels deeper than 0.1 eV were 0.3 eV from measured ones on average, and anion vacancies' 0.5 eV."}}, "run_times": {"this_property": ["Our DFT code, r²SCAN single point, 2 runs (9 atoms): 6 s (300 k-points) and 8 s (72 k-points) on 4 vCPUs (AMD EPYC).", "Our DFT code, r²SCAN single point with band energies, 2 runs (9 atoms, 72 k-points): 7 s (bands at 26 k-points) and 11 s (bands at 74 k-points) on 4 vCPUs (AMD EPYC).", "Our DFT code, HSE06 single point with band energies (9 atoms, 72 k-points, bands at 1 k-point): 22 s on 16 vCPUs (AMD EPYC).", "Our DFT code, r²SCAN single point with band energies (9 atoms, 144 k-points, bands at 4 k-points): 6 s on 4 vCPUs (Intel Xeon 6975P-C).", "Our DFT code, r²SCAN DFPT Γ-point phonons, permittivity and Born charges with their ground state (9 atoms, 144 k-points, further k-points of its own for the field's response): 74 s on 4 vCPUs (Intel Xeon 6975P-C).", "pydefect, finite-size charge corrections, 37 runs: 1 to 4 s each on 4 vCPUs, summing to 99 s.", "Its runs, timed or not, include those on the perfect crystal, and the semilocal search for the defect's structures."]}}